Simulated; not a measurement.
{"step": "MoCl* + H* → Mo* + HCl*", "face": "Mo₃Si(110)", "about": "Part of a network of reactions for the thermal atomic layer deposition of Mo3Si on itself. The slab was cut from the crystal at rev-vdW-DF2's lattice (a = 4.891 Å), and is 6.7 Å thick, with its lowest 44% of atoms held and Si outermost. In rev-vdW-DF2 it had the lowest surface energy of 15 endings of 5 low-index faces that aren't polar, each in its smallest cell, at chemical potentials midway between those of the film's equilibria with its two neighbouring solids. In rev-vdW-DF2's tests of this slab with Cl, CO and an adatom, a finer k-mesh than the energies' moved an energy of adsorption by up to 0.008 eV (0.5%), a wider cell (where the site was the same) by 0.005 eV (0.3%), and more held layers by 0.05 eV (3.1%), where the percentages are of those energies' mean size.", "method": "Plane-wave PAW DFT in our DFT code. rev-vdW-DF2 made the structures and vibrations, from starts that learned potentials proposed, and r²SCAN+rVV10, optB88-vdW and RPBE are single points on those structures. optB88-vdW is close kin to rev-vdW-DF2, so their agreement shows little, and RPBE has no dispersion, so it binds large fragments too weakly. A star marks what is adsorbed. Each fragment is alone in its cell on a clean face, where a film that grows is crowded and rough. Energies are electronic, with no zero-point energy unless they say so. The slab is Mo48Si24, with its lowest 32 atoms held, in a cell of 1.35 nm² by 22.5 Å, with a dipole correction. Its k-mesh is 2×2 shifted for structures and 3×3 shifted for energies, which are extrapolated from a Gaussian smearing of 0.2 eV. Each energy had a search for lower electronic states. rev-vdW-DF2's also tested for a magnet, and the other methods have spin only where it found one. Wavenumbers are with the slab held still, so by the reduced mass the stretch of a bond to one of its atoms is too low, by up to about half where that atom is much the lighter. Reactants and products are each at their lowest found, and apart, from runs that aren't among those timed here. Atoms count as bonded within 1.22 times the sum of their covalent radii plus 0.1 Å, and hollows of different stacking aren't told apart.", "search": "The learned potential PET-MAD began 36 scans and 80 guesses with the bonds half made, and refined the lowest, which it also tried at 24 other places. Another learned potential climbed from 32 copies of the lowest tops. DFT tried 2 of the lowest paths, and a lower one may exist. Moves between sites and conformers are taken to be faster than the step. One calculator jumped between all these structures, which is the likely cause of any warning on its trajectory's energy.", "known_errors": ["Against 15 barriers of small molecules on Ru, Rh, Ir and NiAl, derived from measurements (three are those of functionals that match molecular beams, one of them RPBE), the mean absolute error was 0.41 eV (46% of the mean size) in rev-vdW-DF2, 0.50 (55%) in r²SCAN+rVV10, 0.35 (39%) in optB88-vdW and 0.16 (18%) in RPBE. On average rev-vdW-DF2 put the 7 from the gas 0.56 eV (77%) too low, the 5 splittings on the surface 0.29 eV (31%) too low and the 3 recombinations 0.28 eV (22%) too high. In rev-vdW-DF2, 29 differences between them of over 0.2 eV (0.87 on average) were 58% off, and 86% had the right sign. So rev-vdW-DF2 missed our pass mark (0.2 eV and 25%, with differences under 50% off and 85% right in sign). RPBE met it. Trends between faces are barely tested. No measured case had a halogen, a precursor or a large ligand, or was on Mo or a silicide.", "In all 26 whole reactions that were checked against tabulated enthalpies (of metal halides, carbonyls and RuO₄), all four methods put the way from the gaseous precursor to the film too far uphill, by a mean 1.6 to 1.9 eV a molecule (47% to 57% of the mean size). Their spread doesn't show this error, and how it's shared among the steps is unknown.", "A random 162 steps were searched again on PET-MAD alone, about three times as hard and from another seed. In rev-vdW-DF2 its top was over 0.1 eV lower (about 14% of a typical barrier) in 24, and that much higher in 11. Only 10 of the lower ones were converged saddles that lead to the products, and those were at most 0.5 eV lower.", "As a test of the program alone, VASP made r²SCAN+rVV10 single points on the same structures for 1099 steps of smaller fragments without spin. Its barriers differed from our DFT code's by a mean 0.004 eV (0.6% of their mean size), and by at most 0.03."], "outcome": "The top is a saddle that was converged on DFT's forces, with a negative curvature along its mode. DFT relaxations from its two sides gave the structures before and after it. Those could stop at 0.05 eV/Å, so either may be a shelf and no true minimum.", "top_above_the_reactants_eV": {"rev-vdW-DF2": 1.81, "r²SCAN+rVV10": 1.92, "optB88-vdW": 1.78, "RPBE": 1.71, "range": "0.21 eV, 12% of their mean size (0.14 eV without RPBE)"}, "reaction_energy_eV": {"rev-vdW-DF2": 1.78, "r²SCAN+rVV10": 1.9, "optB88-vdW": 1.77, "RPBE": 1.79, "range": "0.13 eV, 7% of their mean size (0.13 eV without RPBE)", "signs": "agree"}, "rates": {"about": "By transition-state theory, at kT/h over the highest in free energy of the top and the two sides, with no tunnelling, diffusion or count of equivalent paths. Where two fragments meet, a constant is per site, and is to be multiplied by both coverages. The adsorbate's atoms vibrate harmonically on a rigid slab, with imaginary modes and those under 50 cm⁻¹ raised to that, which understates the entropy of what is loosely bound.", "°C": [200, 300, 400], "forward": {"rev-vdW-DF2_zero_point_change_to_the_top_eV": -0.03, "rev-vdW-DF2_prefactor_over_the_top_at_300_°C_per_s": "3.7e+13", "log10_rate_constant_per_s": {"rev-vdW-DF2": [-5.5, -2.1, 0.3], "r²SCAN+rVV10": [-6.7, -3.1, -0.5], "optB88-vdW": [-5.2, -1.9, 0.5], "RPBE": [-5.2, -1.7, 0.8], "range": [1.5, 1.4, 1.3], "range_without_RPBE": [1.5, 1.2, 1.0]}}, "backward": {"rev-vdW-DF2_zero_point_change_to_the_top_eV": -0.01, "rev-vdW-DF2_prefactor_over_the_top_at_300_°C_per_s": "5.3e+12", "log10_rate_constant_per_s": {"rev-vdW-DF2": [12.5, 12.6, 12.6], "r²SCAN+rVV10": [12.5, 12.6, 12.6], "optB88-vdW": [12.7, 12.7, 12.7], "RPBE": [13.0, 13.1, 13.1], "range": [0.5, 0.5, 0.5], "range_without_RPBE": [0.2, 0.1, 0.1]}}}, "in_rev-vdW-DF2": {"apart": {"MoCl*": "Mo to 3 Mo and 3 Si", "H*": "H to 3 Mo", "Mo*": "Mo to 3 Mo and 3 Si", "HCl*": "no bond to the slab"}, "along_the_path": {"before": {"eV_against_the_top_on_the_structures_mesh": -1.49, "parting_Mo1–Cl2_Å": 2.3, "forming_Cl2–H3_Å": 2.86, "bonded": "Mo to 3 Mo and 3 Si; H to 1 Si"}, "top": {"eV_against_the_top_on_the_structures_mesh": 0.0, "parting_Mo1–Cl2_Å": 3.96, "forming_Cl2–H3_Å": 1.31, "bonded": "Mo to 3 Mo and 3 Si"}, "after": {"eV_against_the_top_on_the_structures_mesh": -0.01, "parting_Mo1–Cl2_Å": 4.23, "forming_Cl2–H3_Å": 1.33, "bonded": "Mo to 3 Mo and 3 Si"}}, "at_the_top": {"bonds_to_the_slab_Å": {"Mo1–Mo(s)": [2.38, 2.75, 2.77], "Mo1–Si(s)": [2.53, 2.71, 2.73]}, "own_bonds_Å": {"Cl2–H3": 1.31}, "bader_charge_e": 0.14, "bader_charges_e": {"Mo1": 0.2, "Cl2": -0.32, "H3": 0.26}, "work_function_eV": {"clean": 4.7, "with_it": 4.59}, "d_band_centre_of_the_bonded_atoms_when_clean_eV": -0.36, "largest_move_of_a_slab_atom_Å": 0.17, "wavenumbers_cm-1": "29i 28 54 84 141 157 198 270 2554", "structure_Å": "Mo1 0.00 0.00 0.80; Cl2 -3.25 -0.79 2.93; H3 -3.46 -1.84 2.16; Mo(s) 0.65 -1.25 -1.57; Mo(s) -1.37 0.17 -1.57; Mo(s) 1.10 1.53 -0.65; Si(s) 2.60 -0.47 0.13; Si(s) -1.29 2.29 0.13; Si(s) -1.36 -2.00 0.05"}}, "notes": ["In RPBE the top lies below the reactants or the products, so the barrier is only the rise to the higher of those."], "run_times": ["a search for a fragment's poses with the learned potential PET-MAD (74 atoms): 202 s on 16 vCPUs (AMD EPYC).", "a search for a step's saddles with the learned potential PET-MAD (75 atoms): 4,089 s on 16 vCPUs (AMD EPYC).", "rev-vdW-DF2 search for a saddle and its ends in our DFT code, with the learned potential PET-MAD choosing the steps (75 atoms): 1,130 s on 16 vCPUs (AMD EPYC).", "rev-vdW-DF2 relaxation of a slab in our DFT code (72 atoms): 31 s on 16 vCPUs (AMD EPYC).", "rev-vdW-DF2 single point on a slab in our DFT code, with a search for lower electronic states, 3 runs (72 to 75 atoms): 19 to 347 s each on 16 vCPUs (AMD EPYC).", "r²SCAN+rVV10 single point on a slab in our DFT code, with a search for lower electronic states, 2 runs (72 to 75 atoms): 95 to 130 s each on 16 vCPUs (AMD EPYC).", "optB88-vdW single point on a slab in our DFT code, with a search for lower electronic states, 2 runs (72 to 75 atoms): 30 to 61 s each on 16 vCPUs (AMD EPYC).", "RPBE single point on a slab in our DFT code, with a search for lower electronic states, 2 runs (72 to 75 atoms): 39 to 42 s each on 16 vCPUs (AMD EPYC).", "searches for saddles and their ends with a learned potential, and not DFT (75 atoms): 21 s on one shared H100.", "rev-vdW-DF2 force constants of an adsorbate by finite differences in our DFT code (75 atoms): 372 s on 16 vCPUs (AMD EPYC)."]}